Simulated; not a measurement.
{"formula": "Hg2AuInS4", "space_group": "I-42m", "property": "band gap", "method": {"name": "HSE06, without phonons or spin–orbit coupling, but for the values that name the coupling", "program": "dft", "known_error": "In our tests on 27 semiconductors to which it gave under 1 eV, HSE06 missed the measured gap by 0.2 eV on average."}, "notes": ["The change that spin–orbit coupling makes to the gap is from HSE06 made self-consistent with it.", "In our tests on 16 gaps under 4 eV, HSE06 with the coupling was 0.2 eV narrower than measured on average, and it can be 1 eV narrower in an ionic crystal.", "The remaining notes are on the crystal's structure and ground state.", "The ground state's two gaps alone don't show whether spin–orbit coupling has inverted the bands."], "caution": "Some of these results are doubtful; see the notes after them.", "structure": {"cell": {"a": 5.829, "c": 11.639}, "sites": [["Hg", "4d", 0, 0.5, 0.25], ["Au", "2a", 0, 0, 0], ["In", "2b", 0, 0, 0.5], ["S", "8i", 0.2491, 0.2491, 0.3803]], "relaxed_in": "r²SCAN+rVV10", "starting_structure": "a calculated one from the Alexandria database"}, "values": {"band_gap_eV": 0.25, "gap_type": "direct", "valence_top_at": "Γ", "conduction_bottom_at": "Γ", "least_direct_gap_eV": 0.25, "band_gap_with_spin_orbit_eV": 0.16, "least_direct_gap_with_spin_orbit_eV": 0.16}, "ground_state": {"method": "r²SCAN+rVV10", "program": "dft", "energy_above_hull_meV_per_atom": 106, "band_gap_eV": 0.0, "band_gap_with_spin_orbit_eV": 0.07, "magnetic_order": "none"}, "notes_on_the_results": {"notes": ["In so narrow a gap the coupling may have inverted the bands, which this calculation doesn't check.", "The remaining notes are on the crystal's structure and ground state.", "The ground state's bands, in r²SCAN+rVV10, touch or overlap only slightly, and that functional can close a real gap."]}, "run_times": {"this_property": ["HSE06 single point with band energies, 4 runs (8 atoms, 75 k-points, bands at 3 k-points): 28 to 89 s each on 16 vCPUs (Intel Xeon), summing to 3.2 min.", "HSE06+SOC single point with band energies, 4 runs (8 atoms, 75 k-points): from 4.1 min (bands at 2 k-points) to 6.9 min (bands at 3 k-points) on 16 vCPUs (Intel Xeon), summing to 22 min.", "Together these used 6.8 vCPU-hours."]}}